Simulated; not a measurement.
{"property": "adsorption energy", "adsorbate": "Si(OEt)4", "adsorbate_name": "tetraethoxysilane", "adsorbate_formula": "C8H20O4Si", "surface": "a free monolayer of WSe₂", "series": ["Adsorption of the compounds SiX4 on a free monolayer of WSe₂, changing the ligands", "Adsorption of Si(OEt)4 on layered materials, changing the material"], "definition": "The energy of the slab with one adsorbate, less those of the relaxed clean slab and the free adsorbate, so that a negative one means binding. It has no zero-point, thermal or spin–orbit term.", "method": "Plane-wave PAW DFT, with a dipole correction and Gaussian smearing of 0.01 eV, extrapolated to none. r²SCAN+rVV10 relaxed the slabs at a cutoff of 570 eV with a shifted 2×2 mesh. rev-vdW-DF2, RPBE-D3, HSE06-D3 and ωB97M-V are self-consistent single points on those structures, at 510 eV (570 for ωB97M-V). D3 is the dftd3 library's, with zero damping for RPBE and Becke–Johnson damping for HSE06. The free adsorbate is in a box, at Γ, relaxed from a conformer that the learned potential OrbMol chose. The DFT code's cutoffs are the middle of a smooth edge, and its single points have its search for lower electronic states. The slab's runs have no spin, and that with the adsorbate was tested for a magnetic state.", "slab": "The sheet has the bulk crystal's lattice, and one atom is held so that it can't drift. Its cell has 32 Se and 16 W, and one adsorbate on one side, which is 0.66 per nm².", "search": "The learned potential PET-MAD with D3 and another learned potential proposed poses from 240 starts and 48 further moves. DFT took a few steps in 10 trials, and went on to relax 4. The search was for the whole molecule, and didn't look for its reactions, whose products may lie much lower. Starts were put in contact, so a barrier may lie between the gas and a structure here.", "known_errors": "Against 9 measured energies of hydrocarbons, N₂ and CO on graphite or graphene, r²SCAN+rVV10 passed our check. It missed them by 0.01 eV on average (3% of their mean), and changes between like cases by 0.02 eV (7%). The other methods' errors in the energies were 6% in rev-vdW-DF2 and 6% in RPBE-D3. None of those adsorbates had Si, so this case counts as unchecked. In 76 adsorptions of molecules on silicon and, less often, its oxide and nitride, mostly weak ones, the mean differences from our values corrected to CCSD(T) were 8% (0.05 eV) for r²SCAN+rVV10, 10% for rev-vdW-DF2, 12% for ωB97M-V, 15% for RPBE-D3 and 17% for HSE06-D3. In 70 random cases, two searches that were at least as thorough as this one differed by over 0.05 eV in five (by up to 1.2 eV, or about 50%), and in a sixth only one of them found a minimum with the molecule whole. So a lower structure is missed in a few per cent or more. In 25 cases, 1.3 to 2 times the area moved the energy by 0.02 eV on average (1%), and 0.19 at most. In 27 cases on nine crystalline faces, a slab half as thick again moved it by 0.01 eV on average (1%) and 0.08 at most, but on rutile TiO₂(110) the thickness moved it by up to 0.3 eV (12%).", "adsorption_energy_eV": {"r²SCAN+rVV10": -0.71, "rev-vdW-DF2": -0.65, "RPBE-D3": -0.83, "HSE06-D3": -1.08, "ωB97M-V": -0.87}, "agreement": "The 5 functionals agree on the sign. They span 0.43 eV, or 61% of r²SCAN+rVV10's value.", "log10_of_the_desorption_rate_per_s": {"about": "Only an estimate, which takes the binding energy for the barrier. Its prefactor of 1e16 per second is assumed, and could be off by two or three powers of ten. Each 0.1 eV of error in the energy is about another, and r²SCAN+rVV10 mostly binds too strongly, so the true rate is probably higher, and may lie outside the range. A reaction may come first.", "150 °C": {"r²SCAN+rVV10": 8, "range_over_the_functionals": [3, 8]}, "300 °C": {"r²SCAN+rVV10": 10, "range_over_the_functionals": [7, 10]}}, "in_r²SCAN+rVV10": {"geometry": {"about": "A bond here is a distance within 0.4 Å of the sum of two covalent radii, or 0.3 Å with H.", "binding": "No atom of it is within bonding distance of the surface, and it has no ordinary hydrogen bond.", "pair_that_comes_nearest_to_a_bond_ang": {"adsorbate O to surface Se": 3.31}, "height_of_its_lowest_O_over_the_outermost_Se_ang": 2.93, "largest_move_in_the_slab_but_for_H_ang": {"Se": 0.01}, "shortest_distance_to_its_periodic_images_ang": 5.74}, "parts_of_the_energy_eV": {"straining_the_slab": 0.0, "straining_the_adsorbate": 0.09, "between_its_periodic_images_without_the_slab": -0.01, "joining_the_two_in_those_shapes": -0.79}, "rVV10's_term_within_the_whole_eV": -0.6, "bader_charges_e": {"net_on_the_adsorbate's_atoms": -0.04}, "dipole_of_the_free_adsorbate_debye": 0.01, "shift_of_the_vacuum_level_on_adsorption_eV": -0.49, "structure": {"about": "In Å, from the slab's nearest atom, with z along the outward normal.", "cell_ang": [[13.2, 0.0, 0.0], [-6.6, 11.431, 0.0], [0.0, 0.0, 27.0]], "adsorbate": ["Si 2.46 0.70 3.74", "C -0.45 -0.73 3.62", "C -0.22 0.75 3.42", "O 1.10 1.04 2.94", "H 0.20 -1.12 4.42", "H -0.23 -1.29 2.71", "H -1.49 -0.91 3.91", "H -0.39 1.30 4.35", "H -0.91 1.14 2.66", "C 4.14 1.10 6.67", "C 2.85 0.37 6.40", "O 2.13 0.95 5.32", "H 4.65 0.67 7.54", "H 4.82 1.04 5.82", "H 3.95 2.16 6.88", "H 3.04 -0.69 6.19", "H 2.19 0.41 7.27", "C 4.24 -2.83 3.63", "C 4.27 -1.33 3.46", "O 2.93 -0.84 3.48", "H 3.82 -3.10 4.60", "H 3.62 -3.28 2.86", "H 5.25 -3.24 3.55", "H 4.86 -0.86 4.26", "H 4.73 -1.05 2.51", "C 5.06 3.56 3.68", "C 3.66 3.07 3.39", "O 3.67 1.66 3.20", "H 5.74 3.25 2.89", "H 5.08 4.65 3.74", "H 5.42 3.15 4.63", "H 2.98 3.34 4.21", "H 3.27 3.54 2.48"], "nearest_atoms_of_the_slab": ["Se 0.00 0.00 0.00", "Se 4.95 2.85 0.01", "Se 1.65 2.85 0.01", "Se 3.29 0.00 0.01", "Se 4.95 -2.86 0.01", "Se -1.65 2.85 0.01", "Se 3.30 5.71 0.02", "Se 6.59 0.00 0.02", "Se -1.65 -2.86 0.02", "Se 1.65 -2.85 0.02", "Se -3.30 0.00 0.02", "Se 3.30 -5.72 0.02", "Se 8.25 2.86 0.02", "Se 6.60 5.71 0.02"]}}, "orbital_levels_from_the_vacuum_eV": {"about": "A thin slab's edges differ from a thick crystal's, and may be those of either face. An empty level within 1.2 eV of the vacuum is left out.", "r²SCAN+rVV10": {"clean_slab_over_the_whole_zone": {"highest_filled": -5.35, "lowest_empty": -3.65}, "free_adsorbate": {"highest_filled": -6.66}, "clean_slab_on_the_mesh": {"highest_filled": -5.4, "lowest_empty": -3.58}, "with_the_adsorbate_on_the_mesh": {"highest_filled": -4.91, "lowest_empty": -3.08, "shares_of_those_on_the_adsorbate": [0.0, 0.0]}}, "HSE06": {"clean_slab_over_the_whole_zone": {"highest_filled": -5.48, "lowest_empty": -3.44}, "free_adsorbate": {"highest_filled": -7.52}, "clean_slab_on_the_mesh": {"highest_filled": -5.54, "lowest_empty": -3.36}, "with_the_adsorbate_on_the_mesh": {"highest_filled": -5.06, "lowest_empty": -2.88, "shares_of_those_on_the_adsorbate": [0.0, 0.0]}}}, "runs_below": "They are those on the slab with its adsorbate, and any that ran out of memory. The references' had like inputs, and are left out with their warnings. The first steps were stopped after six on purpose, which the DFT code can call a failure.", "run_times": ["run in the DFT code that needed more memory, 3 runs: 47 to 1,687 s each on 8 vCPUs (AMD EPYC, Intel Xeon).", "relaxations with a learned potential, and not DFT (81 atoms): 52 s on one shared H100.", "search for poses with the learned potential PET-MAD-S 1.6.0 and D3 (81 atoms): 1,078 s on 16 vCPUs (AMD EPYC).", "r²SCAN+rVV10 first steps from several poses in the DFT code, 3 runs (81 atoms): 1,714 to 1,986 s each on 8 vCPUs (Intel Xeon).", "r²SCAN+rVV10 relaxation, 3 runs (81 atoms): 134 to 817 s each on 8 vCPUs (Intel Xeon).", "r²SCAN+rVV10 single point, 2 runs (81 atoms): 510 to 581 s each on 16 vCPUs (AMD EPYC).", "rev-vdW-DF2 and RPBE single points (81 atoms): 128 s on 8 vCPUs (Intel Xeon).", "HSE06 single point (81 atoms): 633 s on 16 vCPUs (AMD EPYC).", "run in the DFT code that needed more memory: 3,283 s on 16 vCPUs (Intel Xeon).", "ωB97M-V single point (81 atoms): 3,653 s on 32 vCPUs (Intel Xeon)."]}